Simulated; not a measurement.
{"material": "amorphous SiO₂/largely crystalline HfO₂ with an oxide layer of 75% V and 25% Tc", "family": "dipole layers between amorphous silica and largely crystalline hafnia", "design": {"dopant": "Tc", "codopant": "V", "share": 75}, "added_cations_1e14_per_cm2": {"Tc": 1.81, "V": 5.44}, "method": "Learned potentials made this structure. NEP89 quenched the two films, and PET-MAD relaxed them, and then, with every mass set to 25 u, melted the middle of the stack at 5000 K, held it at 3200 K for 4.5 ps, cooled it to 1400 K in 9 ps and then to 100 K, and relaxed it. r²SCAN at 500 eV (PAW, Γ point, dipole correction) then relaxed it for up to 12 steps, towards 0.12 eV/Å. Atoms tagged 0 stayed where the potentials put them, and those tagged 2 moved as one body. The undoped stacks' and crystalline oxides' values were calculated beforehand in the DFT code, with the same PAW files. A threshold shift is the vacuum step of a blank, which is the same stack with a layer of HfO₂, less this stack's. In trials with Tc alone, no chain of bonds joined the silica to the hafnia in 8 of 11 cells. The shift of such a cell is that of two separate faces with the oxide between them, and not of a bonded gate stack.", "check_against_measurements": "This method missed its check: for six elements, differences between mean shifts were 0.32 V off, where 0.25 was allowed and predicting no change gives 0.44. That supports a large change's direction, and not its size. The other quantities are unchecked. No measured shift was compared for Tc. No measured shift was compared for V.", "limits": "There is no silicon channel, gate metal or fixed charge, and the layer was put at the interface by hand. The potentials have no explicit long-range electrostatics. PET-MAD's energies favour large dipoles more than r²SCAN's do, so it probably exaggerates differences between layers. The slab's free faces can set its gap. The melt's height is fixed by an assumed volume for each oxide, which the added thickness mostly repeats.", "note": "This is one small glass. Its step scatters from glass to glass by 0.6 to 1.2 V, depending on the layer, so only the mean of many is a prediction. A state's shares are as the DFT code divides it among the atoms, and another division would give other shares.", "zero_of_the_shifts": "The blank only adds HfO₂ to HfO₂, which should shift nothing, yet its vacuum step lies 0.26 ± 0.05 V from that of the stack with no layer, for an unknown cause. So the zero of these shifts is unsure by about that much, and those from the blank were mostly more negative than the measured ones. This layer's mean shift is negative from the blank and positive from the stack with no layer, so the calculation doesn't show which way it moves a threshold.", "left_out_of_the_mean_because": "the gap was under 0.2 eV", "r2SCAN": {"vacuum_step_hafnia_less_silica_eV": -1.051, "slab_gap_eV": 0.011, "highest_filled_state_shares": {"Si": 0.0, "O": 0.39, "Hf": 0.04, "Tc": 0.55, "V": 0.02}, "lowest_empty_state_shares": {"Si": 0.01, "O": 0.38, "Hf": 0.02, "Tc": 0.54, "V": 0.05}, "threshold_shift_V": -0.554, "largest_force_left_eV_per_angstrom": 0.071, "dopants": {"Tc": {"effective_coordination_number": 4.32, "oxygen_bond_angstrom": 1.817, "share_of_its_oxygens_on_Si": 0.09, "share_of_its_oxygens_on_Hf": 0.73}, "V": {"effective_coordination_number": 3.88, "oxygen_bond_angstrom": 1.723, "share_of_its_oxygens_on_Si": 0.2, "share_of_its_oxygens_on_Hf": 0.68}}, "Si_O_Si_bridges": 43, "oxygens_on_one_Si": 10, "O_O_bonds": 1}, "structure_from_the_learned_potentials": {"cell_angstrom": [10.5, 10.5, 31.0], "elements": "Si Si O O Si O O Si O Si Si Si O O O O Si Si O O O O Si O O O O O Si O Si O O O O O Si O Si O Si O O O O O O O O O Si O Si Si Si Si O Si O O O O O Si Si O O O O O O Si O Hf O Hf O O O O O O O O O Hf O Hf Hf O O O O O O Hf Hf O Hf Hf O O O O O O Hf Hf O Hf Hf Hf O O Hf O Hf O O Hf O Hf O O Hf Hf O Hf O O O O O O Hf O O O O Hf O Hf O O O O O Tc O O V O O O O O O O O O O O O O V O V O O O V Tc V V", "tags": "011000010001101000101101010110100101011010111000000101110001111011010101222121111121211212211212111121122221112122212222222212112221112211221111111111111111111111111111111111", "positions_angstrom": [[4.136, 7.156, 6.498], [7.378, 10.335, 12.107], [7.569, 1.974, 10.897], [8.192, 3.64, 8.816], [0.783, 10.255, 6.15], [3.46, 0.611, 9.182], [5.888, 6.121, 8.716], [3.813, 6.394, 11.689], [10.328, 5.417, 8.095], [1.398, 2.364, 6.643], [1.23, 7.497, 6.069], [4.613, 2.934, 14.61], [8.138, 9.358, 11.049], [1.045, 3.868, 6.219], [2.494, 2.833, 10.118], [9.166, 0.664, 9.015], [3.33, 0.616, 7.574], [4.938, 7.411, 9.113], [3.01, 3.098, 14.589], [4.761, 0.127, 7.035], [5.394, 4.386, 14.853], [0.513, 3.611, 14.352], [5.347, 4.935, 7.694], [3.368, 0.948, 11.759], [4.253, 4.158, 8.604], [3.369, 1.166, 19.405], [7.31, 9.97, 7.251], [1.311, 6.539, 10.058], [9.095, 8.073, 11.013], [4.71, 5.647, 6.379], [9.013, 5.526, 12.342], [0.608, 2.029, 8.024], [0.932, 1.259, 5.514], [1.07, 0.629, 10.27], [3.703, 7.352, 8.057], [3.678, 4.93, 11.074], [5.804, 9.42, 7.319], [5.021, 2.663, 10.679], [8.539, 3.217, 10.344], [8.168, 1.87, 6.869], [10.493, 1.495, 9.419], [9.794, 10.191, 6.746], [7.379, 9.59, 13.551], [8.207, 1.296, 12.063], [2.442, 6.97, 12.325], [0.265, 6.257, 5.626], [1.03, 7.616, 7.698], [5.348, 8.243, 6.251], [2.071, 10.156, 7.168], [5.714, 8.797, 8.823], [7.937, 3.423, 7.243], [10.07, 2.728, 10.365], [8.584, 0.428, 7.493], [2.57, 1.219, 10.381], [3.882, 3.669, 10.09], [1.001, 6.875, 11.62], [6.418, 3.913, 7.066], [10.377, 4.962, 6.532], [2.784, 7.264, 5.641], [4.448, 7.418, 10.636], [0.088, 8.227, 11.708], [0.127, 5.643, 12.189], [8.366, 4.438, 11.357], [0.256, 6.779, 8.863], [4.906, 1.518, 11.85], [8.338, 6.931, 11.894], [2.973, 2.084, 6.945], [9.444, 7.539, 9.5], [0.846, 8.879, 5.299], [1.114, 9.302, 17.669], [8.918, 4.305, 6.288], [7.102, 8.734, 14.911], [3.568, 0.286, 25.637], [10.188, 7.283, 24.174], [6.054, 2.034, 23.874], [6.385, 4.059, 19.88], [6.051, 5.533, 23.881], [10.331, 2.575, 16.372], [7.392, 7.348, 21.763], [4.556, 0.136, 22.086], [10.183, 4.024, 21.964], [8.279, 8.79, 15.989], [0.802, 9.032, 23.881], [9.166, 1.71, 20.205], [0.8, 5.534, 23.887], [8.714, 5.756, 21.62], [5.957, 0.42, 18.075], [2.275, 2.034, 25.266], [3.642, 5.62, 21.566], [8.816, 3.782, 25.642], [8.777, 2.039, 23.678], [5.036, 5.629, 20.086], [2.065, 5.046, 20.5], [3.53, 2.041, 23.682], [10.099, 5.694, 20.153], [10.187, 3.784, 24.171], [9.343, 2.089, 18.154], [5.158, 2.279, 13.247], [7.842, 1.822, 21.724], [6.101, 7.459, 20.222], [6.052, 9.033, 23.878], [10.26, 9.315, 20.051], [4.355, 3.78, 21.91], [3.528, 9.032, 23.685], [3.566, 3.783, 25.64], [8.774, 5.533, 23.685], [2.274, 5.532, 25.27], [0.578, 0.77, 20.64], [9.523, 7.478, 18.043], [8.664, 9.026, 21.534], [2.273, 9.032, 25.269], [7.138, 9.335, 17.627], [8.816, 0.286, 25.632], [8.815, 7.284, 25.644], [7.523, 9.032, 25.266], [9.882, 7.372, 22.127], [10.191, 0.284, 24.165], [6.375, 3.782, 25.692], [3.525, 5.533, 23.684], [7.524, 2.034, 25.262], [3.565, 7.283, 25.639], [4.94, 0.284, 24.167], [6.377, 0.286, 25.692], [1.125, 3.782, 25.698], [2.41, 0.593, 17.75], [7.522, 5.532, 25.269], [8.327, 2.619, 14.526], [9.156, 5.426, 18.446], [1.128, 0.285, 25.692], [1.125, 7.286, 25.701], [6.374, 7.284, 25.694], [7.505, 8.841, 19.652], [7.526, 5.944, 19.625], [4.79, 7.339, 22.023], [4.937, 3.783, 24.166], [8.777, 9.03, 23.684], [7.514, 4.0, 21.579], [4.302, 6.909, 15.529], [0.803, 2.035, 23.878], [4.937, 7.281, 24.168], [0.652, 1.104, 18.642], [4.004, 1.804, 21.181], [0.102, 3.756, 18.832], [7.32, 10.491, 21.861], [1.588, 2.54, 20.946], [2.396, 2.642, 17.131], [4.853, 6.284, 12.923], [9.393, 3.782, 15.037], [5.032, 1.914, 15.806], [8.968, 10.388, 17.92], [4.265, 7.997, 17.116], [3.239, 7.117, 17.931], [5.872, 9.196, 15.861], [5.986, 2.151, 20.698], [3.655, 9.582, 17.221], [9.095, 4.867, 16.451], [4.321, 8.88, 20.172], [8.079, 3.688, 18.764], [2.15, 10.222, 21.367], [5.49, 3.201, 18.223], [7.641, 2.004, 16.912], [5.856, 0.214, 11.71], [5.785, 7.788, 18.091], [6.788, 7.109, 14.551], [0.701, 4.05, 20.502], [1.756, 0.814, 15.625], [6.008, 1.907, 17.263], [8.765, 5.15, 13.882], [9.904, 0.236, 22.135], [2.33, 7.555, 21.655], [1.653, 2.458, 15.65], [3.399, 8.94, 21.635], [5.377, 6.125, 14.534], [10.118, 9.061, 18.325]]}, "structure_after_r2SCAN": {"cell_angstrom": [10.5, 10.5, 31.0], "elements": "Si Si O O Si O O Si O Si Si Si O O O O Si Si O O O O Si O O O O O Si O Si O O O O O Si O Si O Si O O O O O O O O O Si O Si Si Si Si O Si O O O O O Si Si O O O O O O Si O Hf O Hf O O O O O O O O O Hf O Hf Hf O O O O O O Hf Hf O Hf Hf O O O O O O Hf Hf O Hf Hf Hf O O Hf O Hf O O Hf O Hf O O Hf Hf O Hf O O O O O O Hf O O O O Hf O Hf O O O O O Tc O O V O O O O O O O O O O O O O V O V O O O V Tc V V", "tags": "011000010001101000101101010110100101011010111000000101110001111011010101222121111121211212211212111121122221112122212222222212112221112211221111111111111111111111111111111111", "positions_angstrom": [[4.136, 7.156, 6.498], [7.441, 10.39, 12.144], [7.607, 1.995, 10.886], [8.192, 3.64, 8.816], [0.783, 10.255, 6.15], [3.46, 0.611, 9.182], [5.888, 6.121, 8.716], [3.869, 6.414, 11.721], [10.328, 5.417, 8.095], [1.398, 2.364, 6.643], [1.23, 7.497, 6.069], [4.823, 3.072, 14.634], [8.193, 9.385, 11.106], [1.045, 3.868, 6.219], [2.529, 2.854, 10.139], [9.166, 0.664, 9.015], [3.33, 0.616, 7.574], [4.938, 7.411, 9.113], [3.238, 3.307, 14.704], [4.761, 0.127, 7.035], [5.636, 4.516, 14.811], [0.792, 3.894, 14.565], [5.347, 4.935, 7.694], [3.412, 0.975, 11.77], [4.253, 4.158, 8.604], [3.602, 1.418, 19.5], [7.31, 9.97, 7.251], [1.329, 6.537, 10.04], [9.135, 8.083, 11.042], [4.71, 5.647, 6.379], [9.056, 5.535, 12.383], [0.608, 2.029, 8.024], [0.932, 1.259, 5.514], [1.09, 0.656, 10.282], [3.703, 7.352, 8.057], [3.775, 4.94, 11.113], [5.804, 9.42, 7.319], [5.057, 2.669, 10.676], [8.567, 3.253, 10.351], [8.168, 1.87, 6.869], [10.498, 1.497, 9.424], [9.794, 10.191, 6.746], [7.488, 9.717, 13.617], [8.255, 1.359, 12.07], [2.474, 6.952, 12.325], [0.265, 6.257, 5.626], [1.03, 7.616, 7.698], [5.348, 8.243, 6.251], [2.071, 10.156, 7.168], [5.714, 8.797, 8.823], [7.937, 3.423, 7.243], [10.092, 2.75, 10.35], [8.584, 0.428, 7.493], [2.597, 1.239, 10.396], [3.919, 3.685, 10.109], [1.038, 6.861, 11.61], [6.418, 3.913, 7.066], [10.377, 4.962, 6.532], [2.784, 7.264, 5.641], [4.456, 7.434, 10.634], [0.135, 8.22, 11.711], [0.162, 5.629, 12.162], [8.392, 4.455, 11.384], [0.256, 6.779, 8.863], [4.949, 1.553, 11.876], [8.38, 6.942, 11.919], [2.973, 2.084, 6.945], [9.46, 7.553, 9.514], [0.846, 8.879, 5.299], [1.361, 9.499, 17.844], [8.918, 4.305, 6.288], [7.246, 8.857, 14.981], [3.744, 0.517, 25.782], [10.364, 7.515, 24.319], [6.23, 2.266, 24.019], [6.573, 4.293, 19.974], [6.228, 5.765, 24.026], [10.554, 2.785, 16.541], [7.578, 7.577, 21.864], [4.76, 0.377, 22.228], [10.37, 4.254, 22.101], [8.434, 8.935, 16.049], [0.979, 9.263, 24.026], [9.352, 1.922, 20.343], [0.976, 5.766, 24.032], [8.9, 5.989, 21.751], [6.213, 0.616, 18.121], [2.451, 2.266, 25.411], [3.823, 5.85, 21.71], [8.992, 4.014, 25.787], [8.953, 2.271, 23.823], [5.207, 5.85, 20.212], [2.246, 5.299, 20.635], [3.706, 2.272, 23.827], [10.262, 5.904, 20.27], [10.364, 4.015, 24.316], [9.555, 2.303, 18.296], [5.232, 2.346, 13.253], [8.02, 2.072, 21.855], [6.268, 7.687, 20.336], [6.229, 9.264, 24.023], [10.42, 9.562, 20.194], [4.514, 4.0, 22.061], [3.704, 9.263, 23.83], [3.742, 4.015, 25.785], [8.95, 5.764, 23.83], [2.45, 5.764, 25.415], [0.786, 0.996, 20.798], [9.674, 7.753, 18.188], [8.84, 9.26, 21.671], [2.45, 9.264, 25.414], [7.353, 9.496, 17.725], [8.992, 0.518, 25.777], [8.991, 7.515, 25.789], [7.699, 9.264, 25.411], [10.056, 7.603, 22.263], [10.367, 0.516, 24.31], [6.551, 4.014, 25.836], [3.701, 5.764, 23.829], [7.701, 2.266, 25.407], [3.741, 7.514, 25.784], [5.117, 0.516, 24.312], [6.554, 0.517, 25.837], [1.301, 4.013, 25.843], [2.612, 0.834, 17.873], [7.699, 5.764, 25.414], [8.666, 2.696, 14.625], [9.33, 5.655, 18.548], [1.304, 0.516, 25.837], [1.301, 7.517, 25.846], [6.551, 7.516, 25.839], [7.671, 9.08, 19.768], [7.691, 6.177, 19.707], [5.007, 7.55, 22.162], [5.113, 4.015, 24.311], [8.953, 9.261, 23.828], [7.681, 4.247, 21.691], [4.52, 7.015, 15.584], [0.979, 2.267, 24.023], [5.114, 7.513, 24.313], [0.856, 1.299, 18.793], [4.198, 2.019, 21.301], [0.321, 3.966, 18.971], [7.529, 10.74, 22.024], [1.776, 2.783, 21.077], [2.623, 2.888, 17.278], [4.926, 6.407, 12.95], [9.613, 3.945, 15.176], [5.309, 2.099, 15.844], [9.169, 10.59, 18.002], [4.478, 8.241, 17.152], [3.424, 7.33, 17.902], [6.017, 9.297, 15.939], [6.181, 2.388, 20.813], [3.867, 9.824, 17.302], [9.283, 5.101, 16.564], [4.54, 9.098, 20.267], [8.289, 3.912, 18.901], [2.392, 10.466, 21.422], [5.712, 3.399, 18.302], [7.877, 2.277, 17.024], [5.909, 0.25, 11.758], [5.949, 8.002, 18.196], [6.951, 7.246, 14.559], [0.892, 4.29, 20.628], [1.959, 1.06, 15.762], [6.245, 2.121, 17.331], [8.849, 5.214, 13.936], [10.122, 0.453, 22.283], [2.562, 7.755, 21.896], [1.875, 2.714, 15.788], [3.636, 9.15, 21.755], [5.541, 6.259, 14.537], [10.338, 9.309, 18.47]]}, "run_times": ["melt and quench of 2 cells with the learned potential PET-MAD, 64 runs (174 atoms): 2,580 to 5,944 s each on 4 vCPUs (AMD EPYC, Intel Xeon).", "r²SCAN relaxation, 127 runs (174 atoms): 127 to 1,290 s each on 16 vCPUs (AMD EPYC, Intel Xeon).", "HSE06 single point, 4 runs (174 atoms): 1,443 to 2,003 s each on 16 vCPUs (Intel Xeon)."]}